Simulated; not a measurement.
{"formula": "Ba2Mg6PdGa", "space_group": "R-3m", "property": "orbital make-up of the electronic states", "method": {"name": "r²SCAN, with Löwdin's projections of the states", "program": "our DFT code", "known_error": "In our tests on 61 crystals, our DFT code and VASP agreed within 0.05 eV on a centre and 1 point on a share nine times in ten, but another choice of orbitals often changes a share by 10 to 60% of itself, and typically moves a centre by 0.1 eV, or by 0.3 for an early metal's d and 0.7 for a metal's p."}, "notes": ["Our DFT code projects the states on free atoms' orbitals, made orthogonal by Löwdin's method, and our own script averages over energy, so counts and shares are approximate.", "A shell's centre is the mean energy of the middle 80% of its filled states, over all its element's atoms, and its marks are the means around their 10% and 90% points. Its count includes its share of the bonds, so a formally empty shell has one too.", "Energies are from the Fermi level, and states are counted down to −12 eV, or −17 for Ba 5p, Ga 4s and Ga 4p. A shell may have gaps between its marks, so its centre is a mean and needn't be a level. Weight in a distant band can pull a mark far out, and the centre too.", "Densities of states are of both spins, and are converged to about 5%, except beside narrow peaks and in dips. Those at the Fermi level are averaged over about 0.1 eV, so beside a steep edge they take in its tail.", "The empty d shell of Ba is projected on for the shares, and not for the counts.", "The d shell of Ba is wide enough to take in part of the neighbours' states, so its weight at the Fermi level can be too high.", "These states are calculated without spin–orbit coupling, which would split Ba 5p."], "caution": "Some of these results are doubtful; see the notes after them.", "structure": {"cell": {"a": 7.15, "c": 19.133}, "sites": [["Ba", "6c", 0, 0, 0.2133], ["Mg", "18h", 0.1458, 0.8542, 0.6107], ["Pd", "3a", 0, 0, 0], ["Ga", "3b", 0, 0, 0.5]], "relaxed_in": "r²SCAN", "starting_structure": "a calculated one from the Alexandria database"}, "values": {"filled_shells": {"Ba 5p": {"electrons_per_atom": 6.0, "centre_eV": -14.39, "lower_mark_eV": -14.5, "upper_mark_eV": -14.3}, "Pd 4d": {"electrons_per_atom": 9.7, "centre_eV": -3.43, "lower_mark_eV": -3.9, "upper_mark_eV": -3.0}, "Ga 4s": {"electrons_per_atom": 1.7, "centre_eV": -6.23, "lower_mark_eV": -7.1, "upper_mark_eV": -2.2}, "Ga 4p": {"electrons_per_atom": 4.0, "centre_eV": -1.93, "lower_mark_eV": -3.9, "upper_mark_eV": -0.5}}, "states_at_the_fermi_level_per_eV_per_atom": 0.44, "mean_states_per_eV_per_atom_in_ranges_from_the_fermi_level": {"−1.5 to 0 eV": 0.45, "−0.3 to 0 eV": 0.42, "0 to 0.3 eV": 0.51, "0 to 1.5 eV": 0.51}, "shares_at_the_fermi_level_percent": {"Ba 5d": 41, "Ga 4p": 8, "Pd 4d": 2, "Ga 4s": 1, "the rest": 47}, "states_at_the_fermi_level_per_eV_per_atom_of_its_element": {"Ba 5d": 0.9, "Pd 4d": 0.11, "Ga 4s": 0.029, "Ga 4p": 0.36}}, "ground_state": {"method": "r²SCAN", "program": "our DFT code", "energy_above_hull_meV_per_atom": 44, "magnetic_order": "none"}, "notes_on_the_results": {"notes": ["Within 1.5 eV of the Fermi level the density of states, per eV and atom and averaged over about 0.1 eV, is highest (0.74) at +1.00 eV. Within 1.5 eV of the Fermi level it is lowest (0.30) at +0.40 eV.", "The rest of the states lies in shells that aren't named, such as most elements' outer s, or in no orbital, as between the atoms. At the Fermi level it is so large that the named shells are a poor description. Most metals' empty p shells aren't projected on, so their neighbours' counts and shares take in part of that weight."]}, "run_times": {"this_property": ["Our DFT code, r²SCAN single point with density of states, 2 runs (10 atoms, 6×6×6 k-mesh, 11×11×11 k-mesh for the density of states): 12 to 22 s each on 16 vCPUs (AMD EPYC).", "Of these, the runs added for the analysis of the shells (methods run: r²SCAN) used 3.2 vCPU-minutes.", "Of these, the runs added for the analysis of the Fermi level (methods run: r²SCAN) used 5.9 vCPU-minutes.", "A calculation may also rest on runs that weren't added for it."]}}